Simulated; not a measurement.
{"material": "Fm-3m Pt(111) on Fd-3m YRh₂(111)", "family": "joints between two conductors", "design": {"substrate": "YRh2", "film": "Pt", "fit": 1}, "method": "One abrupt interface between two stoichiometric slabs in vacuum, at 0 K, with the film strained to the substrate. Indices are on the axes of each space group's standard setting. Each crystal was relaxed beforehand in r²SCAN+rVV10 in VASP. The learned potential PET-MAD ranked its faces and endings, and with D3 chose the arrangement, and but for magnetic metals and some other magnets set the film's thinning and inner displacements and each slab's far face, which DFT holds as they are. r²SCAN+rVV10 in our DFT code (PAW, 480 eV, dipole correction) relaxed up to 6 Å on each side of the interface, and the same atoms of each slab alone, for up to three pairs of endings. The values are those of the pair with the highest work of separation less the cost of its two cuts, which is the potential's less what the bare slabs gain in DFT.", "check_against_measurements": {"summary": "The works were compared with published values for 30 pairs. The 6 pairs of solid elements, whose values rest on estimated surface energies, were 0.27 J/m² off (root mean square), but the 24 of a metal on a carbide, nitride or boride, mostly measured as liquid drops and then raised by 28% (the median by which the solid metals' calculated surface energies exceed their liquids' measured surface tensions), were 1.3 J/m² too high on average, and their differences hardly beat predicting none (1.15 against 1.26 J/m²). The work functions of 41 faces, nearly all of elements, were 0.31 eV off, and 0.11 eV too low on average. Works between other compounds, and the distance, are unchecked. About a fifth of the library was added after this comparison: most of its magnets, ordered alloys and semimetals, every crystal of over 24 atoms, and those with Pr, Nd or a noble gas.", "properties": {"work of separation": {"bar": "missed, with an error in a change of 1.18 J/m², against a bar of 0.45 and 1.44 for predicting no change", "least_change_taken_as_resolved": "1.45 J/m²"}, "contact potential": {"bar": "missed, with an error in a change of 0.41 eV, against a bar of 0.30 and 0.82 for predicting no change", "least_change_taken_as_resolved": "0.45 eV"}}}, "warnings": ["Nothing tests how far the two crystals would react in time, or whether this interface could be grown. Other faces, endings or oxygen contents can give very different values."], "caution": "Some of these results are doubtful; see the notes after them.", "substrate": {"formula": "YRh2", "space_group": "Fd-3m", "lattice_lengths_A": [7.482, 7.482, 7.482], "face": "(111)", "cells_in_the_ending": 1, "outer_planes_before_relaxing": "Y, Rh at 0.5 Å, Y at 1.1 Å, Rh₃ at 2.7 Å", "on_the_relaxed_bare_face": "each element's outermost atom lies at a depth of 0.0 Å for Y and 0.5 Å for Rh", "bare_work_function_eV": 3.65}, "film": {"formula": "Pt", "space_group": "Fm-3m", "lattice_lengths_A": [3.935, 3.935, 3.935], "face": "(111)", "cells_in_the_ending": 1, "outer_planes_before_relaxing": "Pt, Pt at 2.3 Å", "note": "The lattice lengths are the unstrained crystal's, and the bare levels the strained film's.", "bare_work_function_eV": 5.82}, "fit": "4 cells of Pt(111) on 1 of YRh₂(111), with [01-1] along [10-1], in 24.2 Å² and 42 atoms; the film is strained by −4.9% and −4.9% in the plane and +6.5% along its normal", "values": {"work_of_separation_J_per_m2": 4.67, "shortest_distance_across_A": 2.65, "contact_potential_eV": 2.18}, "standard_errors": {}, "definitions": {"work_of_separation_J_per_m2": "The energy to part the interface into two relaxed slabs, with the film still strained.", "shortest_distance_across_A": "The shortest distance between an atom of the substrate and one of the film.", "contact_potential_eV": "The film's work function less the substrate's, on the bare faces that join."}, "search": ["the learned potential PET-MAD, with D3's dispersion, relaxed 48 placings of 3 pairs of endings, and has a work of separation of 4.55 J/m² for this one", "YRh₂ ends, before relaxing and in one cell of its face, in Y, Rh at 0.5 Å, Y at 1.1 Å, Rh₃ at 2.7 Å"], "other_endings": ["in the same DFT with YRh₂ ending in Rh, Y at 0.5 Å, Rh₃ at 2.2 Å, which ranks 0.49 J/m² behind: contact potential +2.44 eV and work of separation 4.10 J/m², with a bare work function of 3.38 eV for YRh₂ and Pt–Rh nearest across (its joined cell's furthest atom, of Pt, moved 2.13 Å; less sure, for a rearranged joined cell, a rearranged bare slab, the start of a reaction or of mixing and a slab that may have changed form)", "in the same DFT with YRh₂ ending in Y, Rh₃ at 1.6 Å, which ranks 1.09 J/m² behind: contact potential +3.39 eV and work of separation 3.51 J/m², with a bare work function of 2.44 eV for YRh₂ and Pt–Rh nearest across (its joined cell's furthest atom, of Pt, moved 2.45 Å; less sure, for a rearranged joined cell, a rearranged bare slab, the start of a reaction or of mixing and a slab that may have changed form)"], "bonding": "shortest distance across 2.65 Å (Pt–Y, the film's atom first); contacts within 1.17 times their covalent radii and 0.7 Å of both atoms' shortest: Pt–Y 41.3 per nm² at 2.65–3.22 Å, Pt–Rh 12.4 per nm² at 2.68–2.71 Å", "structure": {"cell_A": [[5.29, 0.0, 0.0], [-2.645, 4.582, 0.0], [0.0, 0.0, 40.32]], "symbols": "Rh Rh Rh Y Rh Y Rh Rh Rh Y Rh Y Rh Rh Rh Y Rh Y Pt Pt Pt Pt Pt Pt Pt Pt Pt Pt Pt Pt Pt Pt Pt Pt Pt Pt Pt Pt Pt Pt Pt Pt", "substrate_atoms": 18, "positions_from_the_learned_potential_A": [[3.98, 0.75, 7.4], [1.31, 0.76, 7.4], [2.64, 3.06, 7.4], [-0.0, 3.05, 8.57], [2.65, 1.52, 9.48], [2.64, 4.58, 9.92], [1.31, 2.3, 11.57], [-1.3, 2.3, 11.57], [0.0, 4.56, 11.57], [0.0, 0.0, 13.2], [0.0, 3.05, 13.75], [2.65, 1.53, 14.26], [-1.32, 3.82, 15.91], [1.34, 3.82, 15.9], [0.01, 1.52, 15.9], [2.65, 1.52, 17.54], [2.64, 4.58, 18.06], [0.0, 3.05, 18.46], [1.34, 0.75, 32.92], [1.35, 2.28, 30.45], [-1.31, 3.82, 28.04], [0.83, 0.47, 25.64], [0.28, 1.65, 23.28], [3.99, 0.76, 20.29], [2.67, 3.04, 32.92], [-2.62, 4.58, 30.45], [2.66, 1.52, 28.04], [2.16, 2.75, 25.55], [1.6, 3.97, 23.09], [0.02, 3.05, 21.11], [3.99, 0.75, 32.92], [-1.3, 2.28, 30.45], [1.34, 3.82, 28.04], [3.47, 0.47, 25.56], [2.92, 1.68, 22.84], [1.35, 0.77, 20.26], [0.02, 3.04, 32.92], [0.02, 4.58, 30.45], [0.02, 1.52, 28.04], [-0.49, 2.76, 25.68], [-1.07, 3.98, 23.27], [2.67, 3.05, 20.26]], "relaxed_positions_A": [[3.98, 0.75, 7.4], [1.31, 0.76, 7.4], [2.64, 3.06, 7.4], [-0.0, 3.05, 8.57], [2.65, 1.52, 9.48], [2.64, 4.58, 9.92], [1.31, 2.3, 11.57], [-1.3, 2.3, 11.57], [0.0, 4.56, 11.57], [0.0, 0.0, 13.2], [0.01, 3.05, 13.75], [2.65, 1.53, 14.27], [-1.33, 3.82, 15.89], [1.32, 3.82, 15.9], [0.0, 1.52, 15.9], [2.64, 1.53, 17.57], [2.64, 4.57, 18.04], [-0.01, 3.06, 18.5], [1.39, 0.83, 32.97], [1.39, 2.36, 30.5], [-1.26, 3.89, 28.09], [0.85, 0.48, 25.67], [0.26, 1.61, 23.28], [3.99, 0.79, 20.25], [2.71, 3.12, 32.97], [-2.57, 4.65, 30.5], [2.71, 1.6, 28.09], [2.18, 2.77, 25.59], [1.58, 3.93, 23.14], [0.03, 3.08, 21.15], [4.04, 0.83, 32.97], [-1.25, 2.36, 30.5], [1.39, 3.89, 28.09], [3.5, 0.49, 25.58], [2.91, 1.63, 22.81], [1.35, 0.79, 20.23], [0.07, 3.12, 32.97], [0.07, 4.65, 30.5], [0.07, 1.6, 28.09], [-0.47, 2.77, 25.71], [-1.09, 3.95, 23.32], [2.68, 3.07, 20.28]], "largest_force_eV_per_A": 0.017}, "notes_on_the_results": {"warnings": ["The joined cell has rearranged, moving an atom of Pt in Pt by 1.7 Å, and another search could end elsewhere.", "Alone, the slab of Pt has rearranged, moving an atom of Pt by 1.4 Å, much as in the joined cell. Its bare levels are that slab's, and the work is measured against it.", "In the joined cell, through much of the slab of Pt, some distances between neighbours have changed by about 0.4 Å beyond any strain, so it may no longer have the structure that is named."]}, "run_times": ["structure search with the learned potential PET-MAD and D3 (42 atoms): 117 s on 16 vCPUs (Intel Xeon).", "r²SCAN+rVV10 relaxation of a slab in our DFT code, 5 runs (18 to 42 atoms): 25 to 173 s each on 16 vCPUs (AMD EPYC, Intel Xeon).", "r²SCAN+rVV10 single point of a slab in our DFT code, 5 runs (18 to 42 atoms): 24 to 136 s each on 16 vCPUs (AMD EPYC).", "r²SCAN+rVV10 relaxation of a slab in our DFT code, 2 runs (18 atoms): 55 to 116 s each on 16 vCPUs (AMD EPYC).", "r²SCAN+rVV10 single point of a slab in our DFT code, 2 runs (18 atoms): 42 to 47 s each on 16 vCPUs (AMD EPYC)."]}